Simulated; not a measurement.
{"formula": "BaOs2P2", "space_group": "I4/mmm", "property": "surface energy and work function", "of": {"face": "(0 0 1)", "termination": "half a plane of Ba, with P at 1.92 Å beneath it as cut"}, "method": {"name": "r²SCAN on a slab", "program": "dft", "known_error": "In our r²SCAN tests, work functions were 0.2 eV too low on average and up to 0.7 (37 faces of 16 crystals), and five elements' mean surface energies within 21% of measurement; compounds' are untested."}, "notes": ["The surface stress is rough: in our test on one face of a metal, it went from 0.8 to 1.9 N/m with the mesh and the thickness.", "The cut leaves half of one plane on each side, and a face that ends in a whole plane can have very different values.", "The cut breaks 24.4 Ba–P (3.45 Å) bonds per nm², for the two new faces together.", "The slab is bare and stoichiometric. A learned potential (PET-OMat) chose its cut and starting positions, from which r²SCAN relaxed it. A reconstruction may have been missed, and no other thickness was tried.", "The values leave out spin–orbit coupling."], "caution": "Some of these results are doubtful; see the notes after them.", "values": {"surface_energy_J_per_m2": 0.74, "work_function_eV": 1.36, "tensile_surface_stress_averaged_over_directions_N_per_m": 1.0, "outer_atoms_move_out_from_slab_middle_A": {"Ba": -0.36}}, "structure": {"cell": {"a": 4.052, "c": 12.276}, "sites": [["Ba", "2a", 0, 0, 0], ["Os", "4d", 0, 0.5, 0.25], ["P", "4e", 0, 0, 0.3435]], "relaxed_in": "r²SCAN", "starting_structure": "a calculated one from the Materials Project", "slab": {"atoms": 30, "thickness_A": 18.4, "surface_cell": {"a": 5.73, "b": 5.73, "gamma": 90.0}}}, "ground_state": {"method": "r²SCAN", "program": "dft", "energy_above_hull_meV_per_atom": 0, "magnetic_order": "none"}, "notes_on_the_results": {"notes": ["Those differ slightly, which adds to the error of any difference between the runs, and can by itself fail a check."]}, "run_times": {"this_property": ["The learned potential PET-OMat, first guess at the structure, which DFT may not use (5 atoms): 8 s on 4 vCPUs (Intel Xeon).", "The learned potential PET-OMat, screening and relaxations of candidate slabs, 3 runs (at most 112 atoms): from 28 s (1 face) to 96 s (12 faces) on 16 vCPUs (AMD EPYC), summing to 2.6 min.", "r²SCAN relaxation in a fixed cell, 4 runs (cell with vacuum): from 19 s (20 atoms, 81 k-points, 5 steps) to 2.8 min (40 atoms, 30 k-points, 7 steps) on 16 vCPUs, summing to 4.6 min.", "r²SCAN single point (30 atoms, 100 k-points, cell with vacuum): 2.1 min on 16 vCPUs (Intel Xeon).", "r²SCAN single point, 5 runs: from 17 s (10 atoms, 1,100 k-points) to 68 s (25 atoms, 98 k-points, cell with vacuum) on 16 vCPUs, summing to 3.3 min.", "r²SCAN single point, 2 runs (5 atoms): 47 s (1,904 k-points) and 54 s (2,254 k-points) on 4 vCPUs (Intel Xeon).", "Together these used 3.5 vCPU-hours.", "These runs were for 4 cuts of its faces together."]}}